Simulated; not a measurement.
{"formula": "PbBeF4", "space_group": "Pnma", "property": "effective masses", "method": {"name": "r²SCAN+rVV10 without spin–orbit coupling or phonons, as the bare bands' conductivity masses, averaged over each edge's carriers at 300 K", "program": "The DFT code and BoltzTraP2 26.3.1"}, "notes": ["The layers lie in the bc plane.", "By the lengths of its bonds it only just counts as layered, so the mass within its layers needn't be that of separate sheets.", "A carrier's mass is the harmonic mean over directions.", "The distance to the next band is the least at one k-point, among the states within 0.1 eV of the edge.", "Spin–orbit coupling on its heavy atoms can change the masses markedly.", "Coordinates of k are in the reciprocal axes of the conventional cell.", "The remaining notes are on the crystal's structure and ground state.", "Without spin–orbit coupling, the gap in r²SCAN+rVV10 of a halide of Tl or Pb is typically about 10% too narrow.", "With spin–orbit coupling a gap in r²SCAN+rVV10 is usually too narrow, so it needn't be nearer the real one than the gap without."], "caution": "Some of these results are doubtful; see the notes after them.", "structure": {"cell": {"a": 8.736, "b": 5.334, "c": 6.996}, "sites": [["Pb", "4c", 0.2428, 0.25, 0.2512], ["Be", "4c", 0.0584, 0.25, 0.764], ["F", "4c", 0.1328, 0.25, 0.5622], ["F", "4c", 0.2003, 0.25, 0.9021], ["F", "8d", -0.0329, 0.0091, 0.7954]], "relaxed_in": "r²SCAN+rVV10", "starting_structure": "a calculated one from the Materials Project"}, "values": {"electron_mass_mₑ": 0.8, "electron_masses_by_direction_mₑ": {"along b": 0.67, "along a": 0.82, "along c": 0.96}, "electron_mass_within_layers_mₑ": 0.79, "electron_density_of_states_mass_mₑ": 1.3, "effective_density_of_conduction_states_at_300_K_per_cm3": 3.5e+19, "conduction_bottom_at": "zone-boundary point k = (0, 0.5, 0.5)", "distance_to_the_next_conduction_band_eV": 0.0, "hole_mass_mₑ": 3.9, "hole_masses_by_direction_mₑ": {"along c": 2.7, "along a": 3.1, "along b": 12}, "hole_mass_within_layers_mₑ": 4.4, "hole_density_of_states_mass_mₑ": 8.0, "effective_density_of_valence_states_at_300_K_per_cm3": 5.6e+20, "valence_top_at": "zone-boundary point k = (0, 0.5, 0.5)", "distance_to_the_next_valence_band_eV": 0.0}, "ground_state": {"method": "r²SCAN+rVV10", "program": "dft", "energy_above_hull_meV_per_atom": 58, "magnetic_order": "none"}, "notes_on_the_results": {"notes": ["Two bands meet at the conduction bottom.", "Two bands meet at the valence top.", "The remaining notes are on the crystal's structure and ground state.", "The crystal's relaxation moved far from the starting structure.", "The crystal lies 58 meV per atom above another structure of this formula, one built by analogy with a form of SrBeF₄, in space group P2_1/c."], "on_the_method": {"known_error": "We have no test on bands as narrow as its holes', whose masses depend strongly on the functional, and whose real carriers often hop as small polarons."}}, "run_times": {"this_property": ["r²SCAN+rVV10 single point with band energies, 5 runs (24 atoms, 36 k-points): from 15 s (bands at 246 k-points) to 23 s (bands at 320 k-points) on 16 vCPUs (AMD EPYC), summing to 90 s.", "r²SCAN+rVV10 single point with band energies (24 atoms, 36 k-points, bands at 1 k-point): 10 s on 4 vCPUs (AMD EPYC).", "BoltzTraP2, band interpolation and Boltzmann transport (24 atoms, 6 bands, 476 irreducible k-points): 4 s on 4 vCPUs (AMD EPYC).", "Together these used 25 vCPU-minutes."]}}